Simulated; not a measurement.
{"formula": "Hf4Rh5In", "space_group": "P4/mmm", "property": "relaxed structure and formation energy", "method": {"name": "r²SCAN", "program": "dft", "known_error": "On alloys and other crystals with few anions or none in our tests, it missed measured formation enthalpies by 0.05 eV per atom and volumes by 1.5% on average. Its competing phases and elements may have used any of our builds. Put on one zero, their energies agreed within 0.13 meV per atom in nine of ten, but about one magnetic run in fifty ended in another state."}, "notes": ["A learned potential took the relaxation's first steps, and DFT finished it. No distortion of lower symmetry was looked for, except any that an order of spins or orbitals brings, so the crystal may be unstable against one.", "The values with spin–orbit coupling rest on a further run, with no atom moved. All the others leave it out.", "The hull is built from a list of measured and predicted phases of these elements, in the same method. Most of those were relaxed by a learned potential and then loosely by DFT, which in a few left the potential's cell as it was.", "In our tests the cohesive energies of 22 transition metals missed by 0.4 eV per atom on average, and a compound carries its elements' errors in proportion.", "The states at the Fermi level are averaged over about 0.1 eV.", "A label such as Hf1 counts that element's sites, in the structure's order.", "The formation energy is relative to hcp Hf, fcc Rh and tetragonal In.", "Our list of phases has no other structure of this formula, so none was compared."], "values": {"formation_energy_eV_per_atom": -0.851, "energy_above_hull_meV_per_atom": 65, "cohesive_energy_eV_per_atom": 6.36, "band_gap_eV": 0.0, "states_at_fermi_level_per_eV_per_atom": 0.64, "unenhanced_sommerfeld_coefficient_mJ_per_K2_per_mol_of_atoms": 1.5, "density_g_per_cm3": 13.04, "volume_Å3_per_atom": 17.11, "magnetic_order": "none", "formation_energy_with_spin_orbit_eV_per_atom": -0.858, "band_gap_with_spin_orbit_eV": 0.0, "states_at_fermi_level_with_spin_orbit_per_eV_per_atom": 0.64, "dimensions_of_bonding": 3, "is_polar": false, "nearest_neighbours_Å": {"Hf–Rh": 2.76, "Rh–In": 2.84}, "neighbours": {"Hf1": "8 Rh at 2.82 Å and 6 Hf (1 at 3.12, 1 at 3.15 and 4 at 3.32 Å)", "Hf2": "8 Rh (4 at 2.76 and 4 at 2.84 Å), 1 In at 3.05 Å and 5 Hf (1 at 3.15 and 4 at 3.32 Å)", "Rh1": "8 Hf at 2.82 Å and 6 Rh (2 at 3.12 and 4 at 3.32 Å)", "Rh2": "8 Hf (4 at 2.82 and 4 at 2.84 Å) and 6 Rh (1 at 3.04, 1 at 3.12 and 4 at 3.32 Å)", "Rh3": "4 Hf at 2.76 Å, 4 In at 2.84 Å and 2 Rh at 3.04 and 3.21 Å", "In": "8 Rh at 2.84 Å, 2 Hf at 3.05 Å and 4 In at 3.32 Å"}, "lowest_mixture_of_other_formulas": [{"formula": "HfRh", "space_group": "Cmcm", "share_of_atoms": 0.6, "formation_energy_eV_per_atom": -0.946, "structure_is_by_analogy": true}, {"formula": "Rh2HfIn", "space_group": "I4/mmm", "share_of_atoms": 0.4, "formation_energy_eV_per_atom": -0.871, "structure_is_from": "OQMD"}], "energy_above_that_mixture_meV_per_atom": 65}, "structure": {"cell": {"a": 3.319, "c": 15.534}, "sites": [["Hf", "2g", 0, 0, 0.1003], ["Hf", "2g", 0, 0, 0.3034], ["Rh", "1c", 0.5, 0.5, 0], ["Rh", "2h", 0.5, 0.5, 0.2006], ["Rh", "2h", 0.5, 0.5, 0.3965], ["In", "1b", 0, 0, 0.5]], "relaxed_in": "r²SCAN", "before_relaxation": {"source": "a calculated one from the Alexandria database", "space_group": "P4/mmm", "cell": {"a": 3.281, "c": 16.188}, "sites": [["Hf", "2g", 0, 0, 0.0999], ["Hf", "2g", 0, 0, 0.3023], ["Rh", "1c", 0.5, 0.5, 0], ["Rh", "2h", 0.5, 0.5, 0.2014], ["Rh", "2h", 0.5, 0.5, 0.394], ["In", "1b", 0, 0, 0.5]]}}, "notes_on_the_results": {"notes": ["No lower state came from starting with parallel or opposed spins."]}, "run_times": {"relaxation_and_ground_state": ["The learned potential PET-MAD, first guess at the structure, which DFT may not use (10 atoms): 10 s on 4 vCPUs (Intel Xeon).", "r²SCAN single point, 10 runs (10 atoms): from 13 s (256 k-points, light settings) to 42 s (256 k-points, spin-polarised, light settings) on 4 vCPUs, summing to 3.4 min.", "r²SCAN single point, 2 runs (20 atoms, 128 k-points, spin-polarised, light settings): 11 to 17 s each on 16 vCPUs.", "r²SCAN relaxation, 2 runs (10 atoms): 12 s (256 k-points, 6 steps) and 14 s (512 k-points, 4 steps) on 16 vCPUs.", "r²SCAN single point with band energies (10 atoms, 288 k-points, bands at 141 k-points): 15 s on 16 vCPUs (Intel Xeon).", "r²SCAN single point with density of states (10 atoms, 100 k-points, 800-point k-mesh for the density of states): 17 s on 4 vCPUs (AMD EPYC).", "r²SCAN+SOC single point with density of states (10 atoms, 100 k-points, 800-point k-mesh for the density of states): 40 s on 16 vCPUs (Intel Xeon).", "Together these used 44 vCPU-minutes."]}}